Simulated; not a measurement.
{"what": "One Xe atom of 6.8 eV hits bare Pt(111), at 45° from the normal, as an ion from a plasma would", "aimed_at": "point 20 of an evenly scattered sequence, travelling at 358° from the x axis", "series": "Other records change one of the energy, the projectile, the angle, the aim and the surface.", "method": "Born–Oppenheimer dynamics on r²SCAN forces from plane-wave PAW DFT in VASP, at a cutoff of 400 eV, with the PAW files Pt and Xe_GW, the Γ point, Gaussian smearing of 0.2 eV and no dipole correction. Our script moved the atoms by velocity Verlet, with a varying time step. The slab was relaxed in r²SCAN, to forces of 0.02 eV/Å, and starts at rest, with no thermal or zero-point motion. The Xe arrives as a neutral atom with 6.8 eV far from the surface, and stands for an ion that has been neutralised on its way in. The atoms at the slab's back are on weak springs, with friction and a mass of at least 16 daltons, so that they take up the shock as a deep solid would. Atoms over 5.5 Å to the side of the first contact have a weaker friction, which takes up what would have spread sideways, unless the projectile has touched them or they're off their sites. Spin-polarised states are tried as atoms come loose, but only for H and for those with two or more unpaired electrons when free, and not always for fast ones, which can be taken out from 1 Å beyond a bond's length. If a trial's state is lower, and the atom or group that gains the moment is loose, that gets the difference back as motion, having been pulled back by too high a state. Otherwise the difference is lost. Whatever comes clear of the slab is taken out of the cell, and its energy is corrected for the rest of its way by calculating it and the slab apart. The run ends 60 fs after the last atom had 1 eV or was on its way out, or at a limit of time or steps. It goes on for up to 510 fs after the hardest collision while a halogen, or a projectile heavier than He, is driven in and most of the energy is potential, since it may then rebound. If a bond has changed, an atom other than H is over 2 Å from its place, or the slab has gained or lost an atom, it's then relaxed with its back held, which is a sudden quench.", "surface": "The slab was cut from the bulk crystal, with 5 atomic layers. The lowest 2 are held at the bulk's places. For this impact it was repeated sideways, to 2.33 times the area. The cell is Pt₁₄₀, over 187 Å², and 9.0 Å thick. Here only 28 atoms count as its back, and the rest are free.", "known_errors": "This is one trajectory, and no yield or mean. The first collision changes smoothly with the aim and the energy, but what leaves and what damage stays can change wholly with a shift of a few tenths of an Å, as a real surface's vibrations would bring. The surface is undamaged, where one under a plasma is soon disordered. The electrons stay in their ground state, so an ion's neutralisation energy and any heating of the electrons are left out. The usual cells' sizes and frictions were tested with the learned potential NEP89 and a ZBL repulsion, on 780 impacts of Ar at 25 to 75 eV on 13 surfaces, against cells of about 800 to 1,500 atoms, which for the amorphous ones were wider but no deeper. The projectile's fate was the same in 97%, and the energy that it kept differed by a mean 0.4% of the impact's. Where either cell lost an atom off its top, both lost as many in about 70%. The counts of broken bonds differed by 28% of their mean. In r²SCAN this method passed our check against measured scattering and trapping of noble gases on Pt and W, which doesn't test damage or sputtering. For Xe of 4 to 14 eV on Pt(111), the 89 of 96 trajectories that left at the measured angles lost a mean 47% of their energy, against 53% measured at 800 K (Rettner, Barker and Bethune, Phys. Rev. Lett. 67, 2183 (1991), read off a later replot). Their mean error was 11% of the loss, and 34% of its larger changes, of which 94% had the right sign. That met the mark that we had set beforehand. Of He atoms of 8, 15 and 25 eV on W(100), in a narrower cell of 64 atoms with the c(2×2) reconstruction, 0 of 32, 4 of 32, 9 of 32 weren't reflected, which a thin slab and a short run overstate, against 1%, 6%, 20% measured (van Gorkum and Kornelsen, Radiat. Eff. 52, 25 (1980)). That met the mark that we had set beforehand.", "depths": "Depths count down from the host's top, which is the highest atom of its own elements in the slab at rest, outside any loose molecule, and are negative above that. Bonds are judged by distance.", "first_atoms_near_the_line_of_flight_in_r²SCAN": [{"atom": "Pt", "depth_Å": 0.0, "off_the_line_by_Å": 0.88, "bonded_to": "9 Pt", "its_shortest_bond_Å": 2.77, "Bader_charge_e": -0.05}, {"atom": "Pt", "depth_Å": 0.0, "off_the_line_by_Å": 1.29, "bonded_to": "9 Pt", "its_shortest_bond_Å": 2.77, "Bader_charge_e": -0.05}, {"atom": "Pt", "depth_Å": 2.33, "off_the_line_by_Å": 1.35, "bonded_to": "12 Pt", "its_shortest_bond_Å": 2.77, "Bader_charge_e": 0.04}, {"atom": "Pt", "depth_Å": 2.33, "off_the_line_by_Å": 0.89, "bonded_to": "12 Pt", "its_shortest_bond_Å": 2.77, "Bader_charge_e": 0.04}], "outcome_in_r²SCAN": "The Xe is reflected, and keeps 3.23 eV (47.5% of its energy). Nothing else leaves within 380 fs. No bond is left broken or new.", "the_trajectory_in_r²SCAN": {"fs": 380, "steps": 74, "the_projectile's_greatest_depth_Å": -1.84, "its_closest_approaches_Å": {"Pt": 2.14}, "what_came_clear": [{"what": "Xe", "through": "the top", "clear_after_fs": 320, "kinetic_energy_far_away_eV": 3.23, "degrees_from_the_normal": 47, "turned_by_degrees": 90, "cost_of_the_rest_of_its_way_when_taken_out_eV": 0.04}], "greatest_kinetic_energy_of_one_of_the_slab's_atoms_eV": {"Pt": {"in_the_trajectory": 2.04, "from_a_head-on_collision_of_two_free_atoms": 6.54}}, "where_the_energy_is_at_the_end_eV": {"the_motion_of_all_that_left": 3.23, "the_motion_of_all_that_stayed": 1.64, "potential_energy": 1.17, "taken_up_by_friction": 0.77, "lost_by_the_total's_error": 0.0}, "some_steps": {"columns": ["fs", "the projectile's depth, Å", "its kinetic energy, eV", "its nearest atom, Å", "the slab's kinetic energy, eV", "the potential energy, eV"], "rows": [[1.3, -4.24, 6.87, "Pt 4.43", 0.0, -0.07], [24.0, -3.72, 6.91, "Pt 3.86", 0.0, -0.11], [44.4, -3.26, 6.92, "Pt 3.40", 0.0, -0.11], [64.8, -2.8, 6.75, "Pt 3.01", 0.0, 0.06], [85.8, -2.35, 6.17, "Pt 2.73", 0.02, 0.62], [108.5, -1.96, 4.2, "Pt 2.24", 0.24, 2.34], [119.5, -1.86, 2.59, "Pt 2.14", 0.9, 3.34], [143.0, -1.96, 2.57, "Pt 2.46", 2.32, 1.89], [202.8, -2.79, 3.33, "Pt 3.42", 1.47, 1.97], [232.1, -3.25, 3.36, "Pt 3.62", 1.17, 2.2], [261.4, -3.7, 3.33, "Pt 3.93", 1.26, 2.07], [320.4, -4.6, 3.26, "Pt 4.79", 1.61, 1.48], [362.4, null, null, null, 1.7, 1.22]]}}, "the_hardest_collision": {"about": "The step with the greatest force on the projectile, before anything had left. Its potential energy counts from the slab at rest and the projectile far away, and is a single point in each method on r²SCAN's structures. ", "fs": 119.5, "depth_Å": -1.86, "nearest_atom": "Pt", "distance_Å": 2.14, "r²SCAN_force_eV_per_Å": 12.9, "the_projectile's_kinetic_energy_eV": 2.59, "potential_energy_eV": {"r²SCAN": 3.36, "r²SCAN+rVV10": 3.01, "PBEsol": 2.76, "RPBE": 4.18}, "the_methods'_spread": "1.42 eV, which is 21% of the impact's energy"}, "tests": [{"test": "The whole impact again in PBEsol, on the slab relaxed in that at the same lattice", "outcome": "The Xe is reflected, and keeps 2.88 eV (42.3% of its energy). Nothing else leaves within 393 fs. No bond is left broken or new.", "the_projectile's_greatest_depth_Å": -1.81, "the_fastest_recoil_eV": 2.35}, {"test": "The whole impact again in RPBE, on the slab relaxed in that at the same lattice", "outcome": "The Xe is reflected, and keeps 3.86 eV (56.8% of its energy). Nothing else leaves within 375 fs. No bond is left broken or new.", "the_projectile's_greatest_depth_Å": -1.92, "the_fastest_recoil_eV": 1.64}], "starting_structure": {"about": "36 atoms at and beneath the first contact, relaxed in r²SCAN. All places are in Cartesian Å, with x and y from the aim, and z from the host's top. The line of flight crosses x = y = 0 at z = 2.00.", "cell": [[14.422, 2.776, 0.0], [-9.615, 11.102, 0.0], [0.0, 0.0, 23.0]], "atoms": ["Pt -1.39 -0.91 0.00", "Pt -1.39 1.87 0.00", "Pt -3.80 0.48 0.00", "Pt 1.01 -2.30 0.00", "Pt -3.80 3.25 0.00", "Pt 3.41 1.87 0.00", "Pt 1.01 -5.07 0.00", "Pt 1.01 0.48 0.00", "Pt -3.80 -2.30 0.00", "Pt -1.39 -3.68 0.00", "Pt 1.01 3.25 0.00", "Pt 3.42 -0.91 0.00", "Pt -1.39 4.64 0.00", "Pt -6.20 -0.91 0.00", "Pt -6.20 1.87 0.00", "Pt -2.19 0.48 -2.33", "Pt 0.21 -0.91 -2.33", "Pt 0.21 1.87 -2.33", "Pt -2.19 -2.29 -2.33", "Pt -2.19 3.26 -2.33", "Pt -4.59 -0.91 -2.33", "Pt 2.62 0.48 -2.33", "Pt 0.21 -3.68 -2.33", "Pt -4.60 1.87 -2.33", "Pt 2.61 -2.29 -2.33", "Pt 0.21 4.65 -2.33", "Pt 2.62 3.26 -2.33", "Pt -4.60 -3.68 -2.33", "Pt -2.19 -5.07 -2.33", "Pt -0.59 0.48 -4.62", "Pt -2.99 -0.90 -4.62", "Pt -0.59 -2.29 -4.62", "Pt -2.99 1.87 -4.62", "Pt 1.81 -0.90 -4.62", "Pt -0.59 3.26 -4.62", "Pt 1.81 1.87 -4.62"]}, "run_times": ["r²SCAN relaxation in VASP (140 atoms): 4,048 s on 32 vCPUs (AMD EPYC).", "single points of a free atom or molecule in VASP, in several spin states (r²SCAN) (1 atoms): 139 s on 16 vCPUs (AMD EPYC).", "a leg of a r²SCAN trajectory in VASP (141 atoms): 8,263 s on 32 vCPUs (Intel Xeon).", "single points in VASP (r²SCAN, r²SCAN+rVV10, PBEsol, RPBE), 2 runs (140 to 141 atoms): 884 to 1,139 s each on 32 vCPUs (Intel Xeon).", "single points of a free atom or molecule in VASP, in several spin states (r²SCAN, r²SCAN+rVV10, PBEsol, RPBE) (1 atoms): 111 s on 16 vCPUs (AMD EPYC).", "r²SCAN single point in VASP, with Bader's charges by critic2 (140 atoms): 1,088 s on 32 vCPUs (Intel Xeon).", "PBEsol relaxation in VASP (140 atoms): 2,314 s on 32 vCPUs (Intel Xeon).", "single points of a free atom or molecule in VASP, in several spin states (PBEsol) (1 atoms): 17 s on 16 vCPUs (AMD EPYC).", "a leg of a PBEsol trajectory in VASP (141 atoms): 4,964 s on 32 vCPUs (AMD EPYC).", "RPBE relaxation in VASP (140 atoms): 1,900 s on 32 vCPUs (Intel Xeon).", "single points of a free atom or molecule in VASP, in several spin states (RPBE) (1 atoms): 22 s on 16 vCPUs (AMD EPYC).", "a leg of a RPBE trajectory in VASP (141 atoms): 7,131 s on 32 vCPUs (Intel Xeon)."]}